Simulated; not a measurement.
{"formula": "FrK2CrO4", "space_group": "I-42m", "property": "magnetic ground state among collinear orders", "method": {"name": "r²SCAN+U (U = 1 eV on Cr)", "program": "dft", "known_error": "On oxides and halides with a U in our tests, it told rightly whether a magnet has a net moment or is an antiferromagnet in 158 of 184, missed measured ordered moments by 0.3 μB on average, and gave an order to 10 of 11 that really have none."}, "notes": ["The moments are spins alone, and a site's is that within a sphere whose radius is about 0.4 of its atom's shortest bond.", "The values with spin–orbit coupling rest on a further run, with no atom moved and the spins started along c. All the others leave it out.", "Nearly all the compounds of Fr from which the hull is built are copies of like elements' compounds, so a missing competing phase is likelier than usual."], "caution": "Some of these results are doubtful; see the notes after them.", "structure": {"cell": {"a": 6.404, "c": 7.877}, "sites": [["Fr", "2a", 0, 0, 0], ["K", "4d", 0, 0.5, 0.25], ["Cr", "2b", 0, 0, 0.5], ["O", "8i", 0.158, 0.158, 0.3818]], "relaxed_in": "r²SCAN+U (U = 1 eV on Cr)", "starting_structure": "a guess, made by putting other elements into another crystal's structure, with its cell estimated from like compounds, by learned potentials and a fit to DFT's volumes"}, "values": {"magnetic_order": "ferromagnetic", "kind_of_order_is_decided_in_this_method": false, "net_moment_μB_per_formula_unit": 1.0, "magnetisation_T": 0.072, "site_moments_μB": {"Cr": 0.78}, "with_spin_orbit": {"sizes_of_spin_moments_μB": {"Cr": 0.78}, "net_spin_moment_μB_per_formula_unit": 1.0}, "without_it_on_the_same_k_points": {"sizes_of_spin_moments_μB": {"Cr": 0.78}, "net_spin_moment_μB_per_formula_unit": 1.0}, "list_of_orders": [{"order": "spins opposed in half of the Cr–Cr pairs at 6.00 Å and half at 6.40 Å", "energy_meV_per_magnetic_atom": -0.2}, {"order": "spins opposed in all of the Cr–Cr pairs at 6.00 Å and none at 6.40 Å", "energy_meV_per_magnetic_atom": -0.1}, {"order": "parallel spins", "energy_meV_per_magnetic_atom": 0}, {"order": "spins opposed in half of the Cr–Cr pairs at 6.00 Å and all at 6.40 Å", "energy_meV_per_magnetic_atom": 0.0}]}, "ground_state": {"method": "r²SCAN+U", "program": "dft", "energy_above_hull_meV_per_atom": 19}, "notes_on_the_results": {"notes": ["By their coarse meshes of k-points, the list's energies can be several meV off.", "The lowest orders that were compared lie within 1 meV per magnetic atom of each other, so in this method the crystal would order only below about 10 K, if at all, unless other pairs of spins couple more strongly.", "The magnetic order is undecided, since the lowest states are too close to rank with confidence. One of them has opposed spins and no net moment, and the values are for another.", "No state is clearly lower than this one, of those found from five collinear starts. The list's distances and energies, per Cr, are from rougher runs with fewer k-points, on the structure relaxed from parallel spins. With the full k-points, and relaxed only where that promised a gain, the best other state lies 0.2 meV per Cr lower. That is so slight that parallel spins are shown by convention. The gap depends on the order: in r²SCAN+U and on the same k-points, another state, with opposed spins and no net moment, has a gap that is 0.19 eV wider. The list leaves out the state without moments, which lies at +625.", "The electrons with a U may settle in several states, and this is the lowest that a search found in this cell.", "In our tests on oxides of tetravalent or pentavalent Cr, so narrow a gap in r²SCAN with a U was typically a quarter of HSE06's. So it may be several times too narrow, though the only one that we could set against measurement was too wide."]}}